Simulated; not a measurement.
{"formula": "La2H2I3Cl", "space_group": "P3m1", "property": "Bader charges", "method": {"name": "r²SCAN+rVV10, with Bader's analysis of the density", "program": "our DFT code", "known_error": "In our tests on over 100 crystals, our DFT code's and VASP's mean charges of an element differed by 0.01 e in the median, and by about 0.3 e at most, in perchlorates, where our DFT code's match a calculation with all the electrons."}, "notes": ["Sites are numbered by element in the order of the structure's list, and are given only where an element's atoms differ by 0.05 e or more.", "A Bader charge is not an oxidation state: in a salt it's usually smaller, and in an alloy it also counts how the atoms share the space.", "Our own script averages the atoms' charges, and gives any maximum of the density on a bond between two like atoms of a non-metal or metalloid to those atoms.", "The values leave out spin–orbit coupling.", "The remaining notes are on the crystal's structure and ground state.", "The gap of a halide in r²SCAN+rVV10 is typically 25 to 35% too narrow, by our tests.", "With spin–orbit coupling a gap in r²SCAN+rVV10 is usually too narrow, so it needn't be nearer the real one than the gap without."], "values": {"mean_charges_e": {"La": 1.87, "H": -0.61, "I": -0.59, "Cl": -0.73}, "charges_of_unlike_sites_e": {"La1": 1.81, "La2": 1.93}, "mean_basin_volumes_Å3": {"La": 20.8, "H": 9.0, "I": 44.1, "Cl": 31.7}}, "structure": {"cell": {"a": 4.174, "c": 14.85}, "sites": [["La", "1a", 0, 0, 0], ["La", "1a", 0, 0, 0.4721], ["H", "1b", "1/3", "2/3", 0.4754], ["H", "1c", "2/3", "1/3", 1], ["I", "1b", "1/3", "2/3", 0.1479], ["I", "1b", "1/3", "2/3", 0.8521], ["I", "1c", "2/3", "1/3", 0.6212], ["Cl", "1c", "2/3", "1/3", 0.3584]], "relaxed_in": "r²SCAN+rVV10", "starting_structure": "a calculated one from the Open Quantum Materials Database"}, "ground_state": {"method": "r²SCAN+rVV10", "program": "our DFT code", "energy_above_hull_meV_per_atom": 3, "magnetic_order": "none"}, "run_times": {"this_property": ["Our DFT code, r²SCAN+rVV10 single point with Bader charges (8 atoms, 225 k-points): 32 s on 4 vCPUs (Intel Xeon)."]}}